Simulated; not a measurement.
{"formula": "CsMnInI4", "space_group": "P2_1/m", "property": "relaxed structure and formation energy", "method": {"name": "r²SCAN+U+rVV10 (U = 1.7 eV on Mn)", "program": "our DFT code", "known_error": "On oxides and halides with a U in our tests, it missed measured formation enthalpies by 0.03 eV per atom and volumes by 2% on average. Its competing phases and elements may have used any of our builds. Put on one zero, their energies agreed within 0.13 meV per atom in nine of ten, but about one magnetic run in fifty ended in another state."}, "notes": ["A learned potential took the relaxation's first steps, and DFT finished it. No distortion of lower symmetry was looked for, except any that an order of spins or orbitals brings, so the crystal may be unstable against one.", "The values with spin–orbit coupling rest on a further run, with no atom moved and the spins started along c. All the others leave it out. In our tests on six compounds, our DFT code and VASP differed by 0.01 eV per atom on average in the coupling's effect on the formation energy.", "The hull is built from a list of measured and predicted phases of these elements, in the same method. Most of those were relaxed by a learned potential and then loosely by DFT, which in a few left the potential's cell as it was.", "The energies of the metals with a U, and of O₂, F₂ and Cl₂, each have a shift that is fitted to measured formation enthalpies.", "A label such as I1 counts that element's sites, in the structure's order.", "The formation energy is relative to bcc Cs, Mn's fitted energy, fcc In and solid I₂.", "Our list of phases has no other structure of this formula, so none was compared.", "Its gap is called direct or indirect in the zone of the magnetic cell, which is twice as large as the crystal's primitive cell and folds its bands.", "In our tests on five chlorides and bromides, the gap in r²SCAN with a U was up to 1.5 eV too narrow.", "With spin–orbit coupling a gap in r²SCAN+U+rVV10 is usually too narrow, so it needn't be nearer the real one than the gap without.", "r²SCAN+U+rVV10 can choose the wrong magnetic order, or give one to a crystal that really has none."], "caution": "Some of these results are doubtful; see the notes after them.", "values": {"formation_energy_eV_per_atom": -0.997, "energy_above_hull_meV_per_atom": 50, "band_gap_eV": 3.32, "gap_is_direct": false, "least_direct_gap_eV": 3.39, "density_g_per_cm3": 4.47, "volume_Å3_per_atom": 43.01, "magnetic_order": "antiferromagnetic", "kind_of_order_is_decided_in_this_method": true, "net_moment_μB_per_formula_unit": 0.0, "formation_energy_with_spin_orbit_eV_per_atom": -0.981, "band_gap_with_spin_orbit_eV": 3.18, "dimensions_of_bonding": 3, "is_polar": false, "nearest_neighbours_Å": {"Mn–I": 2.68, "In–I": 3.39, "Cs–I": 3.75}, "neighbours": {"Cs": "9 I at 3.75 to 4.17 Å", "Mn": "4 I (1 at 2.68 and 3 at 2.72 Å) [MnI₄ tetrahedron, angles 98 to 119°]", "In": "6 I (5 at 3.39 to 3.59 and 1 at 4.05 Å) [2 more I at 4.20 Å]", "I1": "1 Mn at 2.68 Å, 1 In at 3.47 Å and 1 Cs at 3.75 Å", "I2": "1 Mn at 2.72 Å, 4 Cs (1 at 3.87, 1 at 4.12 and 2 at 4.17 Å) and 1 In at 4.05 Å", "I3": "1 Mn at 2.72 Å, 2 In at 3.39 and 3.59 Å and 2 Cs at 3.85 and 3.95 Å"}, "lowest_mixture_of_other_formulas": [{"formula": "CsMnI3", "space_group": "P6_3/mmc", "share_of_atoms": 0.714, "formation_energy_eV_per_atom": -1.257, "structure_is_from": "the Materials Project"}, {"formula": "InI", "space_group": "Cmcm", "share_of_atoms": 0.286, "formation_energy_eV_per_atom": -0.522, "structure_is_from": "the Materials Project"}], "energy_above_that_mixture_meV_per_atom": 50}, "structure": {"cell": {"a": 7.792, "b": 8.009, "c": 10.178, "beta": 108.57}, "sites": [["Cs", "2e", 0.1981, 0.25, 0.0339], ["Mn", "2e", 0.7896, 0.25, 0.2242], ["In", "2e", 0.2625, 0.25, 0.5641], ["I", "2e", 0.5659, 0.25, 0.3776], ["I", "2e", 0.6439, 0.25, 0.9435], ["I", "4f", 0.0308, 0.5057, 0.3017]], "relaxed_in": "r²SCAN+U+rVV10 (U = 1.7 eV on Mn)", "before_relaxation": {"source": "a calculated one from the Alexandria database", "space_group": "P2_1/m", "cell": {"a": 8.047, "b": 8.24, "c": 10.669, "beta": 104.78}, "sites": [["Cs", "2e", 0.215, 0.25, 0.0357], ["Mn", "2e", 0.795, 0.25, 0.2285], ["In", "2e", 0.2334, 0.25, 0.5305], ["I", "2e", 0.5613, 0.25, 0.3667], ["I", "2e", 0.6738, 0.25, 0.9697], ["I", "4f", 0.0137, 0.504, 0.2958]]}}, "notes_on_the_results": {"notes": ["Through its 4 I, Mn shares an edge with 1 In, and corners with 4 In. Through its 6 I, In shares edges with 1 Mn and 2 In, and corners with 4 Mn. That count leaves out Cs.", "Occupations of the d shells' natural orbitals, out of 1 for each spin, with U = 1.7 eV on Mn: Mn, majority 1.00 × 4, 0.99 and minority 0.09, 0.08 × 2, 0.04, 0.03.", "Its band edges weren't searched for again with spin–orbit coupling, so its gap with that may be too wide."]}, "run_times": {"relaxation_and_ground_state": ["The learned potential PET-OMat, first guess at the structure, which DFT may not use (14 atoms): 12 s on 4 vCPUs (Intel Xeon).", "Our DFT code, r²SCAN+U+rVV10 single point, 20 runs (spin-polarised): from 11 s (14 atoms, 18 k-points) to 48 s (28 atoms, 24 k-points, light settings) on 16 vCPUs (Intel Xeon), summing to 7.2 min.", "Our DFT code, r²SCAN+U+rVV10 relaxation, 6 runs (spin-polarised): from 21 s (14 atoms, 3×3×3 k-mesh, 4 steps) to 1.9 min (28 atoms, 36 k-points, 2 steps) on 16 vCPUs (Intel Xeon), summing to 5.3 min.", "Our DFT code, r²SCAN+U+rVV10 single point with band energies, 4 runs (28 atoms, spin-polarised): from 31 s (9 k-points, bands at 14 k-points) to 4.2 min (36 k-points, bands at 90 k-points) on 16 vCPUs (Intel Xeon), summing to 12 min.", "Our DFT code, r²SCAN+U+rVV10+SOC single point with band energies (28 atoms, 9 k-points, bands at 14 k-points): 5.0 min on 16 vCPUs (Intel Xeon).", "Together these used 7.9 vCPU-hours."]}}